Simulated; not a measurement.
{"formula": "RaPu(PO4)2", "space_group": "C2/c", "property": "Bader charges", "method": {"name": "r²SCAN+U (U = 1 eV on Pu), with Bader's analysis of the density", "program": "our DFT code", "known_error": "In our tests on over 100 crystals, our DFT code's and VASP's mean charges of an element differed by 0.01 e in the median, and by about 0.3 e at most, in perchlorates, where our DFT code's match a calculation with all the electrons."}, "notes": ["A Bader charge is not an oxidation state: in a salt it's usually smaller, and in an alloy it also counts how the atoms share the space.", "Our own script averages the atoms' charges, and gives any maximum of the density on a bond between two like atoms of a non-metal or metalloid to those atoms.", "The values leave out spin–orbit coupling.", "The remaining notes are on the crystal's structure and ground state.", "Nearly all the compounds of Ra from which the hull is built are copies of like elements' compounds, so a missing competing phase is likelier than usual.", "r²SCAN+U can choose the wrong magnetic order, or give one to a crystal that really has none."], "caution": "The crystal's structure or ground state is in some doubt; see the notes after the results.", "structure": {"cell": {"a": 13.084, "b": 5.363, "c": 9.407, "beta": 102.61}, "sites": [["Ra", "4c", 0.25, 0.25, 0], ["Pu", "4e", 0, 0.1784, 0.25], ["P", "8f", 0.088, 0.2614, 0.6126], ["O", "8f", 0.0273, 0.1832, 0.9074], ["O", "8f", 0.1083, 0.4824, 0.1861], ["O", "8f", 0.1211, 0.2761, 0.465], ["O", "8f", 0.1488, 0.0503, 0.7074]], "relaxed_in": "r²SCAN+U (U = 1 eV on Pu)", "starting_structure": "a guess, made by putting other elements into another crystal's structure, with its cell estimated from like compounds, by learned potentials and a fit to DFT's volumes"}, "values": {"mean_charges_e": {"Ra": 1.76, "Pu": 2.65, "P": 3.87, "O": -1.52}, "mean_basin_volumes_Å3": {"Ra": 26.9, "Pu": 15.2, "P": 2.7, "O": 14.2}}, "ground_state": {"method": "r²SCAN+U", "program": "our DFT code", "energy_above_hull_meV_per_atom": 0, "magnetic_order": "ferromagnetic", "kind_of_order_is_decided_in_this_method": false}, "notes_on_the_results": {"notes": ["The remaining notes are on the crystal's structure and ground state.", "The ground state's moments on plutonium are the spins alone, without the orbital moments that spin–orbit coupling brings. The real moments on plutonium, and their order, may be quite different, or they may vanish.", "The magnetic order is undecided, since the lowest states are too close to rank with confidence.", "The gap depends on the order: in r²SCAN+U and on the same k-points, another state, with opposed spins and no net moment, has a gap that is 0.10 eV wider."]}, "run_times": {"this_property": ["Our DFT code, r²SCAN+U single point with Bader charges (24 atoms, 120 k-points, spin-polarised): 90 s on 16 vCPUs (Intel Xeon)."]}}